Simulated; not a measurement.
{"formula": "Ag2CdO4", "space_group": "I4_1/a", "property": "point defect", "of": {"defect": "Ag on Cd's site"}, "method": {"name": "r²SCAN supercell at one k-point, searched from several starting structures in PBEsol, relaxed in VASP, given its energies by single points in our DFT code, corrected for its size, and set against HSE06's band edges", "program": "VASP 6.6.1 for the supercells' structures, with our DFT code for their energies, our DFT code for the band edges and the permittivity, and pydefect 0.10.1 for the correction", "known_error": "This sort of defect wasn't checked systematically, but donors' levels deeper than 0.1 eV were 0.4 eV from measured ones on average, and anion vacancies' 0.6 eV; formation energies were 0.5 eV off for Schottky and Frenkel pairs, nearly all in halides, and a like calculation of neutral oxygen vacancies was 0.8 eV off. All those tests but the oxygen vacancies' had VASP's energies for the supercells, and not our DFT code's. The cells weren't relaxed again in our DFT code, which would usually change the energies only slightly."}, "notes": ["Charges from +3 to −1 were calculated, in a supercell of 70 atoms whose images lie 10.0 Å apart. There, at one mean-value k-point, away from Γ, VASP relaxed 21 defect structures with PBEsol, and then, with r²SCAN, the best at each charge that the defect held. A relaxation stops, often at its first step in the second functional, once it is predicted to gain under 4 meV more in the first or 8 meV in the second, and that gain is counted. One that runs out of steps may have up to 50 meV left. The size correction (after Kumagai and Oba) uses a static permittivity of 11.9 to 16.8 by axis.", "Where Ag has a partly filled d or f shell, its levels are less sure, since r²SCAN misplaces such a shell.", "Each charge's spin was chosen at a k-point that splits degenerate levels, and in PBEsol unless another came close there, so a higher one may be the true one. Only the nearest neighbours are listed, so longer bonds may be left out.", "The remaining notes are on the crystal's structure and ground state.", "The gap of an oxide of Zn, Cd, In or tetravalent Sn in r²SCAN is often half the real one."], "caution": "Some of these results are doubtful; see the notes after them.", "values": {"host_band_gap_eV": 2.15, "stable_charges": null, "transition_levels": [{"charges": "+1/0", "above_valence_band_eV": null, "below_conduction_band_eV": null}, {"charges": "0/-1", "above_valence_band_eV": 1.84, "below_conduction_band_eV": 0.31}], "formation_energy_with_fermi_level_at_valence_band_top_eV": {"+1": null, "0": 0.89, "-1": 2.74}, "formation_energy_with_fermi_level_in_mid_gap_eV": 0.89, "growth_for_these_energies": {"chemical_potentials_from_elements_at_0_K_eV": {"Ag": -0.17, "Cd": -2.38}, "in_equilibrium_with": ["solid AgO from the Materials Project", "solid CdO from the Materials Project"]}, "unpaired_electrons": {"+1": 0, "0": 1, "-1": 0}}, "structure": {"origin_choice": 2, "cell": {"a": 5.874, "c": 10.033}, "sites": [["Ag", "8c", 0, 0, 0], ["Cd", "4b", 0, 0.25, 0.625], ["O", "16f", 0.1541, 0.0503, 0.8245]], "relaxed_in": "r²SCAN", "starting_structure": "a guess, made by putting other elements into another crystal's structure, and relaxing or resizing it with learned potentials"}, "ground_state": {"method": "r²SCAN", "program": "our DFT code", "energy_above_hull_meV_per_atom": 0, "magnetic_order": "none"}, "notes_on_the_results": {"notes": ["Aligned by the mean electrostatic potential, HSE06's valence-band top lies 0.87 eV below r²SCAN's, and its conduction-band bottom 0.21 eV above r²SCAN's, whose gap is 1.08 eV with the supercell's settings. Unless it is said below, a deep level stays put while those edges move, so its depth changes by that edge's shift.", "The formation energies and levels are from single points in our DFT code with r²SCAN, at the same k-point, on the structures that VASP relaxed: the perfect cell's and the defect's at charges of +3, +2, +1, 0 and −1. The elements' energies are our DFT code's too, as the chemical potentials are. The structures, the spins, the orbitals that decide which states count and the relaxation that follows a capture are VASP's. So are r²SCAN's own gap and band edges above.", "At a charge of +1, it has 8 O at 2.18 to 2.56 Å, where Cd had 8 O at 2.40 to 2.49 Å. At a charge of 0, with one unpaired electron and 40% of the atoms' spin on one Ag, it has 8 O at 2.26 to 2.60 Å, where Cd had 8 O at 2.40 to 2.49 Å. At a charge of −1, it has 8 O at 2.35 to 2.56 Å, where Cd had 8 O at 2.40 to 2.49 Å.", "By these energies the crystal can't form from O₂ at 1000 K and 1 bar (−1.10 eV for O), so the growth that needs the least of that gas is taken, whether or not it is the best.", "The following capture's numbers are only for information, and aren't settled, since the energy of one of its two charges isn't. At a charge of +1 the defect can capture an electron from the conduction-band bottom, which frees 1.10 eV. The atoms then move, by 2.3 amu^½ Å in mass-weighted distance, and give 0.24 eV to phonons, so the emission peaks at 0.86 eV. Of that relaxation, 0.06 eV is the correction for the cell's size, mostly for the ions' polarisation beyond it. The motion and its forces are only those within the cell. By the forces that set off that motion, the phonons' mean energy is 35 meV. That makes the band 0.22 eV wide at half its height in the cold, and 0.28 eV at 300 K. The classical barrier to capture and the Huang–Rhys factor are too sensitive to the small forces that were left on the initial structure to be given. Any error in HSE06's gap passes into these energies. Stiff modes rule the phonons' mean energy, so a Huang–Rhys factor made from it would be a lower bound. This isn't the light of a transition within Ag's own d or f shells, which wasn't calculated. In our tests in GaN, this method's emission peaks were 0.15 to 0.9 eV too low.", "This method gives each carrier all of its band edge's move from r²SCAN to HSE06, or none of it, though a carrier may really take a part. Carriers that several atoms near the defect share are given none, which may leave the calculated state too low at a charge of +3 and +1. Carriers in a wide orbital are given all of it, which raises the calculated state by 0.9 eV at a charge of +3 and 0.9 eV at +2, and may be too much. So the energy at a charge of +3, +2 or +1 turns on that, and isn't settled. That leaves the list of stable charges and the level (+1/0) unsettled.", "These numbers aren't settled, and are only for information. The charges that came out stable are +1, 0 and −1. With the Fermi level at the valence-band top, the formation energy came out at 0.64 eV at a charge of +3, 1.22 eV at +2 and −0.16 eV at +1. Counted from the valence-band top, the runs put the level (+1/0) at 1.05 eV."]}, "run_times": {"this_property": ["Our DFT code, r²SCAN single point, 7 runs: from 5 s (14 atoms, 4×4×4 k-mesh) to 1.7 min (70 atoms, 1 k-point, spin-polarised) on 4 vCPUs, summing to 7.4 min.", "Our DFT code, HSE06 single point with band energies (14 atoms, 5×5×5 k-mesh, bands at 2 k-points): 81 s on 16 vCPUs (AMD EPYC).", "Our DFT code, r²SCAN single point with band energies (14 atoms, 5×5×5 k-mesh, bands at 4 k-points): 9 s on 4 vCPUs (AMD EPYC).", "Our DFT code, r²SCAN DFPT Γ-point phonons, permittivity and Born charges with their ground state (14 atoms, 128 k-points, further k-points of its own for the field's response): 59 s on 16 vCPUs (AMD EPYC).", "pydefect, finite-size charge corrections, 24 runs: 2 to 4 s each on 4 vCPUs, summing to 64 s.", "Its runs, timed or not, include those on the perfect crystal, and any on an element, but not those behind its hull of competing phases."]}}